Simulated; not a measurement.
{"formula": "Ge3N4", "space_group": "Fd-3m", "property": "relaxed structure and ground state", "method": {"name": "BLYP", "program": "dft", "in_general": "The crystal is relaxed with density functional theory in a plane-wave PAW code, using BLYP, a GGA functional, with spin. DFT starts from a learned potential's guess (PET-MAD or PET-OMat) where that lies near the starting structure, and from the starting structure too where the guess goes far. A few collinear magnetic orders are tried wherever a moment survives, and the relaxation keeps the starting symmetry unless such an order lowers it. All this is at 0 K, for perfectly ordered crystals, without zero-point energy, spin–orbit coupling, a Hubbard U or long-range dispersion forces."}, "values": {"volume_Å3_per_atom": 10.63, "density_g_per_cm3": 6.11, "formation_energy_eV_per_atom": 0.334, "band_gap_eV": 1.41, "least_direct_gap_eV": 1.41, "magnetic_order": "none"}, "structure": {"origin_choice": 2, "cell": {"a": 8.413}, "sites": [["Ge", "8a", 0.125, 0.125, 0.125], ["Ge", "16d", 0.5, 0.5, 0.5], ["N", "32e", 0.2585, 0.2585, 0.2585]], "relaxed_in": "BLYP", "starting_structure": "a calculated one from the Materials Project", "before_relaxation": {"space_group": "Fd-3m", "origin_choice": 2, "cell": {"a": 8.312}, "sites": [["Ge", "8a", 0.125, 0.125, 0.125], ["Ge", "16d", 0.5, 0.5, 0.5], ["N", "32e", 0.2582, 0.2582, 0.2582]]}}, "notes_on_the_results": {"notes": ["Relaxed Ge₃N₄: space group Fd-3m, 14 atoms in the primitive cell, 10.63 Å³ per atom, 6.11 g/cm³", "Neighbours: Ge1 has 4 N at 1.94 Å [GeN₄ tetrahedron]. Ge2 has 6 N at 2.03 Å [GeN₆ octahedron, angles 86 to 94°]. N has 4 Ge (1 at 1.94 and 3 at 2.03 Å). The shortest Ge–Ge distance is 2.97 Å.", "Formation energy: 0.334 eV per atom, from Ge (space group Fd-3m) and N₂ molecules.", "Magnetism: no moments survive from a start with parallel spins.", "Band gap (BLYP): 1.41 eV, direct, at Γ. The valence bands are as high at a point near k = (0.57, 0.57, 0), to within 0.01 eV. Here k is in the reciprocal axes of the conventional cell."]}, "run_times": {"this_calculation": ["BLYP single point, 2 runs (14 atoms): 7 s (4×4×4 k-mesh, spin-polarised) and 7 s (7×7×7 k-mesh) on 4 vCPUs (AMD EPYC).", "BLYP relaxation (14 atoms, 4×4×4 k-mesh, 8 steps): 36 s on 4 vCPUs (AMD EPYC).", "BLYP single point with band energies, 2 runs (14 atoms, 4×4×4 k-mesh): 3 s (bands at 9 k-points) and 5 s (bands at 33 k-points) on 4 vCPUs (AMD EPYC).", "Together these used 3.9 vCPU-minutes."]}}